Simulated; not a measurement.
{"property": "capture of carriers at a defect's level", "host": "α-quartz SiO₂", "formula": "SiO2", "space_group": "P3_221", "defect": "F on a site of O next to a vacancy of Si", "symbol": "F_O–v_Si", "level": "(-1/-2)", "series": ["Capture at the levels of F_O–v_Si in α-quartz SiO₂", "Capture at the (-1/-2) level of F_O in α-quartz SiO₂, alone and with a neighbouring defect", "Capture at the (-1/-2) level of v_Si in α-quartz SiO₂, alone and with a neighbouring defect"], "method": "Every value is calculated by DFT, and not measured, in our plane-wave PAW DFT code. Each is under its method's name: the screened hybrid HSE06; DD-r²SCAN, which is r²SCAN with a share of 1/ε∞ = 0.417 of unscreened exact exchange; the middle-range hybrid HISS; or plain r²SCAN, whose gap is too narrow. The cell has 144 sites, on r²SCAN's lattice, with one mean-value k-point and smooth cutoffs centred on 510 eV (HSE06 and HISS) and 570 eV (DD-r²SCAN and r²SCAN). Each charge's start came from a search of many sites, shapes and spins in r²SCAN and HSE06, on an earlier build. HSE06 relaxed those starts. To find two states that a downhill path joins, one charge's structure is then given the other charge and relaxed. Each method relaxed both states at those spins, and followed each along the line through the minima, with closed shells kept unpolarised. Lower electronic states were searched for at both minima's structures, and not at the other points. The points take a looser SCF tolerance than the default, which moved a test's energy by under 0.2 meV. Where the carrier leaves its orbital on the defect, the difference of the two curves is extended as a straight line. Levels have Kumagai and Oba's correction (Phys. Rev. B 89, 195205), and count from that method's own band edges. The ions beyond the cell are added, as a second vibration that a point charge displaces, to the relaxation energies, Huang–Rhys factors, light, barriers and cross-sections. Cross-sections follow Alkauskas, Yan and Van de Walle (Phys. Rev. B 90, 075202), on each method's anharmonic curves. All take HSE06's electron–phonon coupling with the bands within 26 meV of the edge, uncorrected for the cell's charge, and a point charge's Sommerfeld factor at HSE06's harmonic mean mass. That analysis is by our own code. There is no spin–orbit coupling, dispersion term, vibrational entropy or narrowing of the gap by vibrations.", "lab_check": {"result": "This kind missed most of the marks that were set before it was compared with measurements. Only its levels passed. The figures are HSE06's, mostly for Si, Ge and GaN, and no gate oxide or silicon nitride was checked.", "levels": "Passed in HSE06 and DD-r²SCAN, and missed in the other two. 55 of 57 were found, and missed by 0.13 eV on average (10% of the gap), and by up to 0.67. DD-r²SCAN's missed by 0.13, HISS's by 0.18 and r²SCAN's by 0.28. Differences within a host missed by 0.14 eV, which is 90% of their mean size, though those over 0.2 eV had the right sign in 93% of pairs. The only three in oxides (Ga₂O₃ and ZnO) were all about 0.4 eV too shallow (34 to 71% of their depth). HSE06's gaps of GaN and AlN are 8% too narrow, and the other hybrids' 5 to 16% too wide. Oxides' gaps may be further off.", "relaxation_energies": "Missed. 20 were too large by 0.17 eV on average (53% of the measured mean), as an offset and not a factor, and the other hybrids' were larger still. In GaN about 0.07 eV of that comes from how the measured ones are defined. Changes within a host were good to 28%, and those over 0.1 eV had the right sign in 96% of pairs. Ten phonon energies were 37% too low, largely as they leave out the ions beyond the cell.", "light": "Missed. All 16 energies were too low, by 0.45 eV on average (17%; DD-r²SCAN's missed by 12% and HISS's by 11%) and by up to 1.3 in ZnO, though changes over 0.2 eV within a host all had the right sign. Ten widths in GaN were within 11% on average, but their order was unreliable.", "cross_sections": "Missed badly. 30 of 44 got a value. The 16 that release under three times their relaxation energy were off by a median factor of 10, and by up to 10⁵. The other 14 were off by a median factor of about 6,000, and by up to 10¹⁰ or more, nearly all too low, as were all 7 at attractive centres.", "barriers": "Missed. The cross-sections' own had a value for only 11, which missed by 0.02 eV on average, or as much as their size. Of the 16 classical barriers on the curves, 8 were under 0.1 eV, and the rest were 0.12 to 2.3 eV. So a high barrier or a small cross-section here doesn't show that the real capture is slow."}, "known_error": "A random sample, of 69 levels of 25 defects, was repeated in HSE06 in a cell about twice as large, at one k-point. In gaps over 2 eV the levels moved by 0.3% of the gap on average, the relaxation energies by 1.5% of their mean and the barriers by 5% of theirs. In narrower gaps those were 1.3%, 7% and 27%, the last mostly in a few cases. Cross-sections typically moved under twofold, but at worst by over 10⁵ (in Ge). By the later, fuller set of those repeats, about one in nine distances between the minima, and one in seven Huang–Rhys factors, moved by 10% or more. Searching 26 crossings in all coordinates changed their barriers by about 20% of their mean, and lowered 5 by over 0.1 eV. In a small cell, VASP's HSE06 repeated 172 sums of the two relaxation energies to 0.3% of their mean in the wider gaps, and to 0.5% in the narrower. In one more it ended in another electronic state, and was 55% higher. A barrier that rests on an extended curve is rough. Searching 61 defects again, with three times the random moves, found a lower state at 7 of their 183 stable charges (4%).", "definitions": "Q is the mass-weighted distance along the straight line from the higher charge's minimum (x = 0) to the lower's (x = 1). A charge's relaxation energy is its energy at the other's structure above its own minimum. Its phonon energy is from the cell's curvature along Q about that minimum, and its Huang–Rhys factor counts the phonons in its relaxation. A barrier on the curves is the least classical energy at which the two states meet, with the carrier at its band's edge. Tunnelling or a crossing off the line can make a real activation energy far lower, and a repulsive centre's field adds to it. Marcus's is (released − λ)²/4λ, for the mean relaxation energy λ, where the two are within twofold. A capture is inverted if it releases more than the final charge's relaxation energy. Light's energies are vertical ones, between the level and that band's edge. They're given where they lie in the gap and both charges keep the carrier on the defect, and don't show that it glows. A width is at half height, for a Gaussian. It takes one vibration along the line for all those in the cell, and so is narrower than they would give wherever soft and stiff ones both take part. A cross-section is for direct capture by many phonons alone, into one final structure, and is the coefficient over √(3kT/m), with the density-of-states mass. It leaves out capture through excited or hydrogen-like states, other vibrations, Auger capture and light, so a real one can be far larger. The carrier is taken to be in its band, though many oxides trap holes by themselves. A host's atom between the sites, with an empty site beside it, has sometimes just swung aside by about 1 Å, with its bonds whole. A small v is a vacancy.", "notes_with_values_in_HSE06_unless_they_name_another_method": ["Some of these results are doubtful; see the notes after them."], "band_gap_eV": {"HSE06": 7.82, "DD-r²SCAN": 10.58, "HISS": 8.97, "r²SCAN": 6.61}, "level_above_valence_band_eV": {"HSE06": 4.7, "DD-r²SCAN": 6.27, "HISS": 5.5, "r²SCAN": 3.53}, "distance_between_the_minima_u½Å": {"HSE06": 5.46, "DD-r²SCAN": 6.94, "HISS": 6.17, "r²SCAN": 5.8}, "longest_move_of_an_atom_Å": {"HSE06": 0.69, "DD-r²SCAN": 0.98, "HISS": 0.87, "r²SCAN": 0.71}, "part_of_each_relaxation_energy_from_ions_beyond_the_cell_eV": 0.33, "states": [{"charge": -1, "net_spin_μB": 0, "structure_in_HSE06": "One O lies between the sites, with 2 Si at 1.60 to 1.82 Å. One F lies 0.35 Å from a 2-fold site of O, with 1 Si at 1.57 Å. A 2-fold site of O is empty, 1.43 Å from the O and 2.97 Å from the F. A 4-fold site of Si is empty, 2.87 Å from the O and 1.96 Å from the F. The two empty sites are 1.61 Å apart. Those two atoms are 3.62 Å apart. Of the host's other atoms, these have drawn together: O–O from 2.65 to 1.45 Å and Si–Si from 3.06 to 2.48 Å.", "relaxation_energy_eV": {"HSE06": 3.2, "DD-r²SCAN": 4.6, "HISS": 4.22, "r²SCAN": 2.36}, "phonon_energy_meV": {"HSE06": 56, "DD-r²SCAN": 61, "HISS": 61, "r²SCAN": 50}, "Huang_Rhys_factor": {"HSE06": 54.0, "DD-r²SCAN": 73.0, "HISS": 66.0, "r²SCAN": 43.0}}, {"charge": -2, "net_spin_μB": 1, "structure_in_HSE06": "One O lies between the sites, with 2 Si at 1.60 to 1.81 Å. One F lies on a 2-fold site of O, with 1 Si at 1.56 Å. A 2-fold site of O is empty, 1.46 Å from the O and 2.86 Å from the F. A 4-fold site of Si is empty, 2.87 Å from the O and 1.84 Å from the F. The two empty sites are 1.61 Å apart. Those two atoms are 3.49 Å apart. Of the host's other atoms, these have drawn together: Si–Si from 3.06 to 2.48 Å.", "relaxation_is_a_rough_one_from_an_extended_curve_in": "r²SCAN", "relaxation_energy_eV": {"HSE06": 4.2, "DD-r²SCAN": 4.81, "HISS": 4.65, "r²SCAN": 3.9}, "phonon_energy_meV": {"HSE06": 21, "DD-r²SCAN": 18, "HISS": 18, "r²SCAN": 19}, "Huang_Rhys_factor": {"HSE06": 190.0, "DD-r²SCAN": 250.0, "HISS": 240.0, "r²SCAN": 190.0}}], "electron_capture": {"reaction": "F_O–v_Si(-1) + e⁻ → F_O–v_Si(-2)", "centre": "repulsive", "energy_released_eV": {"HSE06": 3.12, "DD-r²SCAN": 4.31, "HISS": 3.48, "r²SCAN": 3.08}, "barrier_rests_on_an_extended_curve_in": "r²SCAN", "barrier_on_the_curves_eV": {"HSE06": 0.09, "DD-r²SCAN": 0.02, "HISS": 0.09, "r²SCAN": 0.05}, "Marcus's_barrier_eV": {"HSE06": 0.02, "DD-r²SCAN": 0.01, "HISS": 0.05, "r²SCAN": 0.0}, "absorbed_light_that_frees_the_carrier_eV": {"HSE06": 6.32, "DD-r²SCAN": 8.91, "HISS": 7.7, "r²SCAN": 5.45}, "doubts_on_the_cross_section": "With the coupling at F_O–v_Si(-1) instead, HSE06 gives 1.5e-23 cm². A point charge overstates the repulsion of so heavy or weakly screened a carrier.", "direct_multiphonon_cross_section_at_300_K_cm²": {"HSE06": 1.3e-21, "HISS": 1.4e-21, "r²SCAN": 4.6e-21}, "its_range_among_the_hybrids_in_decades": 0.0, "in_HSE06": {"coupling_eV_per_u½Å": 0.0047, "coupling_taken_at": "F_O–v_Si(-2)", "Sommerfeld_factor_at_300_K": 3.5e-05, "coefficient_at_300_K_cm³_per_s": 2.2e-14, "cross_section_cm²": {"150 K": 3.4e-23, "450 K": 8.9e-21}, "its_activation_energy_near_300_K_eV": 0.13}}, "hole_capture": {"reaction": "F_O–v_Si(-2) + h⁺ → F_O–v_Si(-1)", "centre": "attractive", "energy_released_eV": {"HSE06": 4.7, "DD-r²SCAN": 6.27, "HISS": 5.5, "r²SCAN": 3.53}, "barrier_on_the_curves_eV": {"HSE06": "not found, as the level stops moving", "DD-r²SCAN": "not found, as the level stops moving", "HISS": "not found, as the level stops moving", "r²SCAN": "not found, as the level stops moving"}, "Marcus's_barrier_eV": {"HSE06": 0.07, "DD-r²SCAN": 0.13, "HISS": 0.06, "r²SCAN": 0.01}, "emitted_light_eV": {"HSE06": 1.5, "DD-r²SCAN": 1.67, "HISS": 1.28, "r²SCAN": 1.16}, "no_cross_section": "The curves give none."}, "agreement_between_methods": {"the_level_lies": {"in the gap's upper half": "HSE06, DD-r²SCAN, HISS and r²SCAN"}, "the_electron's_capture_is": {"not inverted": "HSE06, DD-r²SCAN, HISS and r²SCAN"}, "the_hole's_capture_is": {"inverted": "HSE06, DD-r²SCAN, HISS and r²SCAN"}, "range_of_λ_among_the_hybrids_as_percent_of_its_mean": 23}, "atoms_in_HSE06": {"orbital_that_takes_the_carrier": "By Löwdin's projections at x = 0.5 and one k-point, which can make like atoms differ, it has 48% on O2 (mostly p) and 40% on O3 (mostly p), and 1% on the half of the atoms that is furthest from the defect.", "bonds_and_near_distances_that_change_most_Å_from_-1_to_-2": ["O2–O3 1.445 → 2.298", "O1–F1 3.616 → 3.487", "Si4–O3 1.681 → 1.571", "O3–F1 3.189 → 3.088", "O2–O1 3.978 → 3.884", "O2–Si5 1.683 → 1.598", "Si4–O6 1.618 → 1.658", "O5–Si7 1.647 → 1.608", "Si6–O4 1.639 → 1.600"], "shortest_distances_between_a_vacancy's_neighbours_Å": ["O–O 1.45 → 2.30 (2.65 in the perfect crystal)", "O–F 2.62 → 2.69 (2.64 in the perfect crystal)", "O–F 3.19 → 3.09 (2.62 in the perfect crystal)", "O–F 3.62 → 3.49 (2.65 in the perfect crystal)", "O–O 3.98 → 3.88 (2.62 in the perfect crystal)", "O–O 4.02 → 3.94 (2.62 in the perfect crystal)"], "columns": "atom | place at x = 0, in Å from the defect's middle | move to x = 1, in Å | moments at x = 0 and 1, in μB | Bader charges likewise", "nearest_atoms": ["F1 | -0.43 1.47 -1.30 | 0.10 -0.08 0.04 | 0.00 0.00 | -0.87 -0.86", "O1 | -0.59 -1.70 0.45 | -0.06 0.02 -0.07 | 0.00 0.00 | -1.64 -1.64", "O2 | 1.35 1.77 0.61 | -0.47 0.05 0.50 | 0.00 0.61 | -0.79 -1.08", "Si1 | -1.86 1.04 -1.78 | 0.09 0.01 0.03 | 0.00 0.00 | 3.36 3.36", "Si2 | -1.04 -1.49 1.98 | 0.03 0.01 -0.04 | 0.00 0.00 | 3.31 3.31", "O3 | 2.41 0.95 0.06 | 0.05 -0.25 -0.19 | 0.00 0.30 | -0.87 -1.35", "Si3 | -1.62 -3.18 0.25 | -0.01 -0.01 -0.01 | 0.00 0.00 | 3.33 3.33", "Si4 | 3.13 1.13 -1.45 | 0.06 -0.06 -0.02 | 0.00 0.03 | 3.32 3.30", "Si5 | 1.98 2.92 1.67 | -0.17 0.02 0.11 | 0.00 0.03 | 3.33 3.32", "O4 | 3.08 -0.16 -2.47 | 0.11 0.06 -0.18 | 0.00 0.01 | -1.67 -1.68", "O5 | 0.83 3.86 2.36 | 0.01 0.21 0.13 | 0.00 0.01 | -1.67 -1.68", "O6 | 4.69 1.30 -1.06 | 0.11 0.00 -0.10 | 0.00 0.01 | -1.67 -1.68", "Si6 | 4.11 -1.14 -3.28 | 0.06 0.00 -0.09 | 0.00 0.00 | 3.35 3.35", "O7 | 0.36 6.45 2.69 | -0.01 0.19 0.16 | 0.00 0.00 | -1.68 -1.68", "Si7 | 0.76 5.10 3.44 | 0.01 0.17 0.12 | 0.00 0.00 | 3.34 3.35"]}, "curves_in_HSE06": {"columns": "x | Q in u½Å | the cell's energy in eV above its own minimum, of F_O–v_Si(-1) | of F_O–v_Si(-2). Brackets mark a point that the curve leaves out, as one charge's electrons are changing their state there or before it, and a dash one that wasn't obtained.", "points": ["-0.38 | -2.09 | 2.650 | –", "-0.30 | -1.64 | 1.443 | –", "-0.21 | -1.16 | 0.632 | –", "-0.14 | -0.76 | 0.243 | (4.513)", "0.00 | 0.00 | 0.000 | 3.866", "0.17 | 0.91 | 0.227 | 2.314", "0.33 | 1.82 | 0.726 | 1.229", "0.50 | 2.73 | 1.319 | 0.576", "0.67 | 3.64 | 1.911 | 0.217", "0.83 | 4.55 | 2.436 | 0.047", "1.00 | 5.46 | 2.867 | 0.000", "1.28 | 6.99 | 3.466 | 0.102", "1.69 | 9.25 | (4.297) | 0.571", "2.10 | 11.47 | (5.358) | 1.437", "2.46 | 13.44 | – | 2.648"]}, "host_crystal": {"primitive_cell_Å": ["4.9192 0.0000 0.0000", "-2.4596 4.2602 0.0000", "0.0000 0.0000 5.4160"], "supercell_matrix": [[-2, 1, 0], [-2, -3, 0], [2, 1, 2]], "nearest_image_Å": 13, "means_over_directions_in_r²SCAN": {"optical_permittivity": 2.4, "static_permittivity": 4.5, "mean_longitudinal_optical_phonon_meV": 124}, "masses_of_one_band_and_valley_in_HSE06": {"electron": {"density_of_states": 0.49, "harmonic_mean": 0.49}, "hole": {"density_of_states": 4.2, "harmonic_mean": 3.0}}}, "notes_on_the_results": {"notes_with_values_in_HSE06_unless_they_name_another_method": ["At the other charge's structure F_O–v_Si(-1) has a lower electronic state than the one whose values are given: by 1.04 eV in HSE06 (net spin 0 μB), 2.75 eV in DD-r²SCAN (net spin 0 μB), 1.96 eV in HISS (net spin 0 μB) and 0.64 eV in r²SCAN (net spin 2 μB).", "In HSE06, DD-r²SCAN, HISS and r²SCAN the level stops moving along the line before it reaches the valence band. An excited state, which an extended curve may follow, or other motions could still take it there, so this doesn't show that holes are captured slowly.", "In HSE06, DD-r²SCAN, HISS and r²SCAN an atom moves by over 0.6 Å, so one straight vibration describes the change only roughly.", "In DD-r²SCAN an atom ended over 0.25 Å from its start, so the values are for another structure than HSE06's.", "A level that involves a strongly relaxed state can depend on the cell. "]}, "run_times": ["HSE06 relaxation and search for lower electronic states in our DFT code, 3 runs (143 atoms): 20 to 27 s each on one H100.", "HSE06 in our DFT code: both charges' relaxations, the points of both curves, and the searches for lower electronic states (143 atoms): 194 s on one H100.", "HSE06 relaxation of the perfect supercell, and band edges in the primitive cell, in our DFT code (144 atoms): 15 s on one H200.", "HSE06 electron–phonon couplings with the band edges in our DFT code (143 atoms): 111 s on one H100.", "DD-r²SCAN in our DFT code: both charges' relaxations, the points of both curves, and the searches for lower electronic states (143 atoms): 312 s on one H100.", "DD-r²SCAN relaxation of the perfect supercell, and band edges in the primitive cell, in our DFT code (144 atoms): 16 s on one H200.", "HISS in our DFT code: both charges' relaxations, the points of both curves, and the searches for lower electronic states (143 atoms): 238 s on one H100.", "HISS relaxation of the perfect supercell, and band edges in the primitive cell, in our DFT code (144 atoms): 24 s on one H200.", "r²SCAN in our DFT code: both charges' relaxations, the points of both curves, and the searches for lower electronic states (143 atoms): 749 s on 32 vCPUs (Intel Xeon 6975P-C).", "r²SCAN relaxation of the perfect supercell, and band edges in the primitive cell, in our DFT code (144 atoms): 10 s on 32 vCPUs (AMD EPYC)."]}